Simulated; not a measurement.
{"formula": "Y4Bi2TeSe", "space_group": "P2/m", "property": "relaxed structure and formation energy", "method": {"name": "r²SCAN+rVV10", "program": "our DFT code"}, "notes": ["A learned potential took the relaxation's first steps, and DFT finished it. No distortion of lower symmetry was looked for, except any that an order of spins or orbitals brings, so the crystal may be unstable against one.", "The values with spin–orbit coupling rest on a further run, with no atom moved. All the others leave it out. In our tests on six compounds, our DFT code and VASP differed by 0.01 eV per atom on average in the coupling's effect on the formation energy.", "The hull is built from a list of measured and predicted phases of these elements, in the same method. Most of those were relaxed by a learned potential and then loosely by DFT, which in a few left the potential's cell as it was.", "In our tests the cohesive energies of 22 transition metals missed by 0.4 eV per atom on average, and a compound carries its elements' errors in proportion.", "Without spin–orbit coupling, which lowers free atoms of Tl, Pb, Bi and Po, the cohesive energy is too high.", "The states at the Fermi level are averaged over about 0.1 eV.", "A label such as Y1 counts that element's sites, in the structure's order.", "Our list of phases has no other structure of this formula, so none was compared."], "structure": {"cell": {"a": 7.47, "b": 4.333, "c": 7.519, "beta": 109.47}, "sites": [["Y", "2m", 0.2549, 0, 0.7429], ["Y", "2n", 0.2613, 0.5, 0.2628], ["Bi", "1a", 0, 0, 0], ["Bi", "1f", 0, 0.5, 0.5], ["Te", "1e", 0.5, 0.5, 0], ["Se", "1g", 0.5, 0, 0.5]], "relaxed_in": "r²SCAN+rVV10", "before_relaxation": {"source": "a calculated one from the Alexandria database", "space_group": "P2/m", "cell": {"a": 7.531, "b": 4.366, "c": 7.563, "beta": 109.59}, "sites": [["Y", "2m", 0.2575, 0, 0.7425], ["Y", "2n", 0.2646, 0.5, 0.2648], ["Bi", "1a", 0, 0, 0], ["Bi", "1f", 0, 0.5, 0.5], ["Te", "1e", 0.5, 0.5, 0], ["Se", "1g", 0.5, 0, 0.5]]}}, "values": {"formation_energy_eV_per_atom": -1.454, "energy_above_hull_meV_per_atom": 46, "cohesive_energy_eV_per_atom": 4.91, "band_gap_eV": 0.0, "states_at_fermi_level_per_eV_per_atom": 0.4, "unenhanced_sommerfeld_coefficient_mJ_per_K2_per_mol_of_atoms": 0.93, "density_g_per_cm3": 7.09, "volume_Å3_per_atom": 28.68, "magnetic_order": "none", "formation_energy_with_spin_orbit_eV_per_atom": -1.439, "band_gap_with_spin_orbit_eV": 0.0, "states_at_fermi_level_with_spin_orbit_per_eV_per_atom": 0.4, "dimensions_of_bonding": 3, "is_polar": false, "nearest_neighbours_Å": {"Y–Se": 2.99, "Y–Bi": 3.05, "Y–Te": 3.07}, "neighbours": {"Y1": "1 Se at 2.99 Å, 3 Bi (2 at 3.06 and 1 at 3.13 Å) and 2 Te at 3.07 Å", "Y2": "2 Se at 2.99 Å, 3 Bi (1 at 3.05 and 2 at 3.14 Å) and 1 Te at 3.07 Å", "Bi1": "6 Y (2 at 3.13 and 4 at 3.14 Å) [octahedron]", "Bi2": "6 Y (2 at 3.05 and 4 at 3.06 Å) [octahedron]", "Te": "6 Y at 3.07 Å [TeY₆ octahedron, angles 87 to 93°]", "Se": "6 Y at 2.99 Å [SeY₆ octahedron]"}, "lowest_mixture_of_other_formulas": [{"formula": "Y6Bi5Te", "space_group": "C2/m", "share_of_atoms": 0.6, "formation_energy_eV_per_atom": -1.234, "structure_is_from": "Alexandria"}, {"formula": "Y2TeSe", "space_group": "P6_3/mmc", "share_of_atoms": 0.3, "formation_energy_eV_per_atom": -1.85, "structure_is_by_analogy": true}, {"formula": "YSe", "space_group": "Fm-3m", "share_of_atoms": 0.1, "formation_energy_eV_per_atom": -2.041, "structure_is_from": "the Materials Project"}], "energy_above_that_mixture_meV_per_atom": 46}, "notes_on_the_results": {"notes": ["Through its 2 Te and 1 Se, Y1 shares edges with 3 Y, and corners with 9 Y (Y–Se/Te–Y 90 to 180°). Through its 1 Te and 2 Se, Y2 shares edges with 3 Y, and corners with 9 Y (Y–Se/Te–Y 90 to 180°). That count leaves out Bi.", "The formation energy is relative to hcp Y (ferromagnetic in r²SCAN+rVV10, unlike the real metal; the moments lower that metal by about 40 meV per Y atom), rhombohedral Bi, trigonal Te and trigonal Se.", "No lower state came from starting with parallel spins."], "on_the_method": {"known_error": "On compounds with a large volume per atom in our tests, it missed measured formation enthalpies by 0.06 eV per atom and volumes by 1.7% on average. Its competing phases and elements may have used any of our builds. Put on one zero, their energies agreed within 0.13 meV per atom in nine of ten, but about one magnetic run in fifty ended in another state."}}, "run_times": {"relaxation_and_ground_state": ["The learned potential PET-MAD, first guess at the structure, which DFT may not use (8 atoms): 12 s on 4 vCPUs (Intel Xeon).", "Our DFT code, r²SCAN+rVV10 single point, 2 runs (8 atoms): 10 s (128 k-points, light settings) and 12 s (48 k-points, spin-polarised) on 4 vCPUs (AMD EPYC).", "Our DFT code, r²SCAN+rVV10 single point, 3 runs (8 atoms): from 8 s to 12 s (both of those: 128 k-points, spin-polarised, light settings) on 16 vCPUs, summing to 31 s.", "Our DFT code, r²SCAN+rVV10 relaxation (8 atoms, 168 k-points, 4 steps): 15 s on 16 vCPUs (AMD EPYC).", "Our DFT code, r²SCAN+rVV10 single point with band energies (8 atoms, 224 k-points, bands at 297 k-points): 9 s on 16 vCPUs (Intel Xeon).", "Our DFT code, r²SCAN+rVV10 single point with density of states (8 atoms, 80 k-points, 640-point k-mesh for the density of states): 9 s on 16 vCPUs (AMD EPYC).", "Our DFT code, r²SCAN+rVV10+SOC single point with density of states (8 atoms, 80 k-points, 640-point k-mesh for the density of states): 31 s on 16 vCPUs (AMD EPYC).", "Together these used 28 vCPU-minutes."]}}